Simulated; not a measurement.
{"formula": "CaRuO4F", "space_group": "C2/m", "property": "band gap", "method": {"name": "HSE06, without phonons or spin–orbit coupling", "program": "dft", "known_error": "In our one test on a magnet of a 4d or 5d metal HSE06's gap was about 2 eV wider than the measured one, and in 44 magnetic insulators of 3d metals it missed by 0.7 eV on average."}, "notes": ["HSE06's band edges were sought on its k-mesh, at points where the ground state's bands lie at or near their edges, and where its own levels pointed to a narrower gap. So a place that symmetry doesn't fix is usually taken from those bands, and is only rough.", "An atomic sphere holds only a third to three quarters of a 4d or 5d ion's spin.", "Coordinates of k are in the reciprocal axes of the conventional cell.", "The remaining notes are on the crystal's structure and ground state.", "r²SCAN can choose the wrong magnetic order, or give one to a crystal that really has none."], "caution": "The crystal's structure or ground state is in some doubt; see the notes after the results.", "values": {"band_gap_eV": 1.62, "gap_type": "indirect, but nearly direct", "valence_top_at": "near k = (0, 0.3, 0)", "conduction_bottom_at": "zone-boundary point k = (0, 0, 0.5)", "least_direct_gap_eV": 1.64, "least_direct_gap_at": "zone-boundary point k = (0, 0, 0.5)", "sizes_of_the_largest_moments_within_atomic_spheres_μB": {"Ru": 0.38, "O": 0.12}}, "structure": {"cell": {"a": 9.287, "b": 7.473, "c": 6.97, "beta": 104.52}, "sites": [["Ca", "4i", 0.1861, 0, 0.1093], ["Ru", "4i", 0.3532, 0, 0.7193], ["O", "4i", 0.2385, 0, 0.4872], ["O", "4i", 0.4596, 0, 0.2606], ["O", "8j", 0.187, 0.3191, 0.146], ["F", "4i", 0.0294, 0, 0.8221]], "relaxed_in": "r²SCAN", "starting_structure": "a calculated one from the Alexandria database"}, "ground_state": {"method": "r²SCAN", "program": "dft", "energy_above_hull_meV_per_atom": 152, "band_gap_eV": 0.25, "magnetic_order": "antiferromagnetic"}, "notes_on_the_results": {"notes": ["The remaining notes are on the crystal's structure and ground state.", "Against the structure on which the magnetic orders were first compared, the lowest one's relaxation strains the crystal by up to 1.8% and shifts atoms by up to 0.10 Å.", "The ground state leaves out spin–orbit coupling, which is strong on Ru, and can change or remove the moments, and with them the order and any gap."]}, "run_times": {"this_property": ["HSE06 single point with band energies, 2 runs (14 atoms, 30 k-points, bands at 5 k-points, spin-polarised): 40 to 41 s each on 16 vCPUs (AMD EPYC)."]}}